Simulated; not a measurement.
{"formula": "Ca12Zn6Al", "space_group": "Im-3", "property": "plasma frequency and Fermi velocity", "method": {"name": "r²SCAN", "program": "The DFT code and BoltzTraP2 26.3.1", "known_error": "In our tests on 28 metals, its plasma frequencies missed the measured ones by 13% in the median and were mostly too high, most of all in the magnets Fe and FeSn, at 1.7 and 2.6 times the measured."}, "notes": ["BoltzTraP2 interpolated the bands from 1087 irreducible k-points. The sums over the Fermi surface are at 300 K, without spin–orbit coupling. The plasma frequency is Drude's, unscreened. All electrons are taken to have one mean free path λ, which isn't calculated. Correlations that make electrons heavier are left out."], "values": {"plasma_frequency_eV": 2.29, "rms_fermi_velocity_1e5_m_per_s": 3.72, "resistivity_times_mean_free_path_1e-16_ohm_m2": 37.5}, "structure": {"cell": {"a": 10.439}, "sites": [["Ca", "24g", 0, 0.1835, 0.2898], ["Zn", "12e", 0.1211, 0, 0.5], ["Al", "2a", 0, 0, 0]], "relaxed_in": "r²SCAN", "starting_structure": "a calculated one from the Alexandria database"}, "ground_state": {"method": "r²SCAN", "program": "dft", "energy_above_hull_meV_per_atom": 24, "magnetic_order": "none"}, "notes_on_the_results": {"notes": ["On their own k-mesh, these sums have 0.44 states per eV and atom at the Fermi level."]}, "run_times": {"this_property": ["r²SCAN single point with band energies, 9 runs (19 atoms, 5×5×5 k-mesh): from 9 s (bands at 11 k-points) to 1.7 min (bands at 1,087 k-points) on 16 vCPUs (AMD EPYC), summing to 6.2 min.", "BoltzTraP2, band interpolation and Boltzmann transport, 5 runs (19 atoms): from 3 s (13 bands, 35 irreducible k-points) to 19 s (13 bands, 1,087 irreducible k-points) on 4 vCPUs (AMD EPYC), summing to 35 s.", "Together these used 1.7 vCPU-hours."]}}